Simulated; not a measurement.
{"formula": "TiPdPt", "space_group": "Pnma", "property": "plasma frequency and Fermi velocity", "method": {"name": "r²SCAN", "program": "The DFT code and BoltzTraP2 26.3.1", "known_error": "In our tests on 28 metals, its plasma frequencies missed the measured ones by 13% in the median and were mostly too high, most of all in the magnets Fe and FeSn, at 1.7 and 2.6 times the measured."}, "notes": ["BoltzTraP2 interpolated the bands from 1320 irreducible k-points. The sums over the Fermi surface are at 300 K, without spin–orbit coupling. The plasma frequency is Drude's, unscreened. All electrons are taken to have one mean free path λ, which isn't calculated. Correlations that make electrons heavier are left out."], "caution": "The crystal's structure or ground state is in some doubt; see the notes after the results.", "values": {"plasma_frequency_eV": 2.57, "rms_fermi_velocity_1e5_m_per_s": 2.62, "resistivity_times_mean_free_path_1e-16_ohm_m2": 21.8, "lowest_plasma_frequency_eV": 2.1, "highest_plasma_frequency_eV": 3.01, "resistivity_times_mean_free_path_along_best_axis_1e-16_ohm_m2": 15.1, "resistivity_times_mean_free_path_along_worst_axis_1e-16_ohm_m2": 32.1}, "structure": {"cell": {"a": 5.003, "b": 4.428, "c": 8.228}, "sites": [["Ti", "4c", 0.1706, 0.25, 0.1413], ["Pd", "4c", 0.141, 0.25, 0.8202], ["Pt", "4c", 0.1642, 0.25, 0.4762]], "relaxed_in": "r²SCAN", "starting_structure": "a calculated one from the Alexandria database"}, "ground_state": {"method": "r²SCAN", "program": "dft", "energy_above_hull_meV_per_atom": 20, "magnetic_order": "none"}, "notes_on_the_results": {"notes": ["The plasma frequency is 3.01 eV along a, 2.53 along b and 2.10 along c, with a root mean square of 2.57. On their own k-mesh, these sums have 0.56 states per eV and atom at the Fermi level.", "The resistivity times λ is 15.1 × 10⁻¹⁶ Ω m² along a, 25.0 along b and 32.1 along c, with a harmonic mean of 21.8.", "The remaining notes are on the crystal's structure and ground state.", "Started from a learned potential's guess instead, DFT relaxes the crystal into another form, with space group Pnma and 15.16 Å³ per atom, which is 10 meV per atom lower, and which the energy above the hull doesn't count."]}, "run_times": {"this_property": ["r²SCAN single point with band energies, 8 runs (12 atoms, 252 k-points): from 10 s (bands at 80 k-points) to 28 s (bands at 660 k-points) on 16 vCPUs (AMD EPYC), summing to 2.8 min.", "BoltzTraP2, band interpolation and Boltzmann transport, 4 runs (12 atoms): from 3 s (7 bands, 80 irreducible k-points) to 9 s (8 bands, 1,320 irreducible k-points) on 4 vCPUs (AMD EPYC), summing to 21 s.", "Together these used 47 vCPU-minutes."]}}